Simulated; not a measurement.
{"formula": "C16H15N3O", "space_group": "P-1", "property": "band gap", "method": {"name": "HSE06, without phonons or spin–orbit coupling, but for the values that name the coupling", "program": "dft", "known_error": ""}, "notes": ["Coordinates of k are in the reciprocal axes of the conventional cell."], "values": {"band_gap_eV": 3.5, "gap_type": "indirect, but nearly direct", "valence_top_at": "zone-boundary point k = (0.5, 0, 0)", "conduction_bottom_at": "zone-boundary point k = (0.5, 0.5, 0)", "least_direct_gap_eV": 3.51, "least_direct_gap_at": "zone-boundary point k = (0.5, 0.5, 0)", "band_gap_with_spin_orbit_eV": 3.5}, "structure": {"cell": {"a": 8.2, "b": 9.401, "c": 9.551, "alpha": 80.41, "beta": 66.36, "gamma": 74.91}, "sites": [["C", "2i", 0.0022, 0.1478, 0.3615], ["C", "2i", 0.0168, 0.2639, 0.7953], ["C", "2i", 0.0465, 0.7085, 0.692], ["C", "2i", 0.159, 0.1322, 0.8047], ["C", "2i", 0.1803, 0.0883, 0.9445], ["C", "2i", 0.1953, 0.1126, 0.3136], ["C", "2i", 0.2581, 0.2365, 0.2328], ["C", "2i", 0.2682, 0.0487, 0.6788], ["C", "2i", 0.3071, 0.9614, 0.9577], ["C", "2i", 0.3738, 0.4637, 0.3457], ["C", "2i", 0.3922, 0.9213, 0.6933], ["C", "2i", 0.3868, 0.4313, 0.7947], ["C", "2i", 0.4132, 0.8763, 0.8328], ["C", "2i", 0.4482, 0.2626, 0.1536], ["C", "2i", 0.4634, 0.5767, 0.3405], ["C", "2i", 0.4716, 0.3919, 0.2119], ["H", "2i", 0.0079, 0.2067, 0.5979], ["H", "2i", 0.09, 0.9239, 0.5745], ["H", "2i", 0.0947, 0.1523, 0.0428], ["H", "2i", 0.1101, 0.448, 0.1798], ["H", "2i", 0.1443, 0.6356, 0.3234], ["H", "2i", 0.1776, 0.6397, 0.6834], ["H", "2i", 0.2574, 0.0832, 0.5682], ["H", "2i", 0.2802, 0.0077, 0.3311], ["H", "2i", 0.2543, 0.4353, 0.4376], ["H", "2i", 0.278, 0.5829, 0.9669], ["H", "2i", 0.2817, 0.3682, 0.843], ["H", "2i", 0.3227, 0.9277, 0.0668], ["H", "2i", 0.4239, 0.6533, 0.4267], ["H", "2i", 0.4731, 0.8547, 0.5961], ["H", "2i", 0.4744, 0.2882, 0.0309], ["O", "2i", 0.0506, 0.6441, 0.1055], ["N", "2i", 0.0373, 0.7189, 0.3226], ["N", "2i", 0.1093, 0.3434, 0.2306], ["N", "2i", 0.3841, 0.5432, 0.8711]], "relaxed_in": "r²SCAN+rVV10", "starting_structure": "a measured one from the Crystallography Open Database"}, "ground_state": {"method": "r²SCAN+rVV10", "program": "dft", "energy_above_hull_meV_per_atom": 170, "band_gap_eV": 2.72, "magnetic_order": "none"}, "notes_on_the_results": {"notes": ["Spin–orbit coupling doesn't change the gap in r²SCAN on this structure, and so is taken not to change HSE06's."]}, "run_times": {"this_property": ["HSE06 single point with band energies (70 atoms, 18 k-points, bands at 6 k-points): 27 s on 32 vCPUs (AMD EPYC).", "r²SCAN single point, 2 runs (70 atoms): 7 s (18 k-points) and 24 s (75 k-points) on 16 vCPUs (AMD EPYC).", "r²SCAN single point with band energies, 3 runs (70 atoms, 18 k-points): from 22 s (bands at 70 k-points) to 41 s (bands at 45 k-points) on 16 vCPUs, summing to 1.7 min.", "r²SCAN+SOC single point with band energies (70 atoms, 18 k-points, with a search for the band edges over many further k-points): 21 s on 16 vCPUs (AMD EPYC).", "Together these used 55 vCPU-minutes.", "Of these, the runs added for a study of the band edges with spin–orbit coupling (methods run: r²SCAN, r²SCAN+SOC) used 41 vCPU-minutes.", "A calculation may also rest on runs that weren't added for it."]}}